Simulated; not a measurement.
{"material": "amorphous Pr₀.₇La₀.₃O₀.₉₁N₀.₃₉ on GaN", "family": "amorphous insulators on GaN and silicon carbide", "design": {"channel": "GaN", "host": "Pr", "guest": "La", "share": 0.3, "nitrogen": 0.3}, "what": "one cell of amorphous Pr₀.₇La₀.₃O₀.₉₁N₀.₃₉", "formula": "La12Pr28N16O36", "method": "Quenched from the melt with the learned potential PET-MAD, which also gave the vibrations, and relaxed with its cell in r²SCAN (our DFT code). The gap with vibrations is from one snapshot, so its difference from the gap at rest is noisy. A gap is at Γ. It passes over one filled level for every 20 anions, and up to as many empty ones that are spread over fewer than ten atoms. The optical permittivity is from r²SCAN in VASP.", "check_against_measurements": {"summary": "Barriers for holes were compared with 18 photoemission values from three groups, mostly of simple oxides on GaN. A change of insulator within one group's values was 0.63 eV off, against 1.03 eV for predicting no change, but among the metal oxides alone it was hardly better than predicting no change. Barriers for electrons failed the same check (1.6 eV off, no better than no change), and oxynitrides, the interface's own dipole and the other properties are unchecked.", "properties": {"barrier for holes": {"bar": "missed, with an error in a change of 0.63 eV, where 0.5 was allowed and predicting no change gives 1.03", "least_change_taken_as_resolved": "0.65 eV"}}, "failed": {"barrier for electrons": "an error in a change of 1.63 eV, against a bar of 0.50 and 1.60 for predicting no change"}}, "known_limit": "Against 12 measured cases on GaN and SiC, ten of this method's conduction edges were within about 0.8 eV, as often high as low. MgO's was about 3 eV too low, and that of an oxide of Al and Ti 1.5 eV too high. So a change in the barrier for electrons between insulators was no better than predicting none. Where our DFT code holds a lanthanide's 4f shell in the core, it uses pslibrary's PAW files with an added f projector. That projector was set by agreement with VASP, so a repeat in VASP isn't wholly independent.", "caveats": ["The learned potential treated Pr as La. DFT has Pr with its 4f shell in the core, so the edges leave out any 4f levels.", "By our own rule, a cell is partly crystallised if its cations' strongest Bragg peak is over half a perfect crystal's. Glassy ones have 0.15 to 0.4 of it, and some lie between.", "The hybrid's gaps of these glasses can miss those of real films by about 2 eV either way. Silica's is 9.9 eV against a measured 8.9 (Afanas'ev and Stesmans, 2000), and MgO's barriers on GaN are 2.3 eV for holes and 0.1 for electrons, against a measured 1.2 and 2.8 (Supardan and colleagues, 2019)."], "quench_ps": 13.8, "partly_crystallised": false, "density_g_cm3": 6.061, "optical_permittivity_zz": 5.208, "gap_ev": {"r2scan": 2.067, "hse06": 2.753, "dielectric_dependent_pbe0": 3.07, "dielectric_dependent_pbe0_with_vibrations": 3.007}, "cations": {"La": {"anions_around": 5.333, "median_bond_angstrom": 2.442}, "Pr": {"anions_around": 5.536, "median_bond_angstrom": 2.454}}, "largest_force_left_ev_angstrom": 0.039, "structure_from_learned_potential": {"lattice_angstrom": [[12.011, 0.0, 0.0], [0.0, 12.011, 0.0], [0.0, 0.0, 12.011]], "sites_fractional": [["Pr", 0.9771, 0.4135, 0.9653], ["Pr", 0.4788, 0.0025, 0.3706], ["N", 0.8637, 0.4722, 0.8206], ["N", 0.6912, 0.7165, 0.402], ["Pr", 0.9283, 0.9782, 0.1519], ["O", 0.7566, 0.6985, 0.0358], ["Pr", 0.7182, 0.249, 0.477], ["O", 0.8689, 0.7294, 0.7631], ["La", 0.9626, 0.0128, 0.4295], ["Pr", 0.6454, 0.1961, 0.1912], ["O", 0.6289, 0.192, 0.6486], ["N", 0.7964, 0.1948, 0.8221], ["La", 0.2289, 0.8503, 0.2561], ["Pr", 0.4856, 0.5784, 0.6637], ["O", 0.3523, 0.2673, 0.504], ["N", 0.6605, 0.9197, 0.7668], ["O", 0.7831, 0.0293, 0.0147], ["La", 0.4404, 0.1562, 0.6584], ["N", 0.5136, 0.4934, 0.4758], ["N", 0.863, 0.889, 0.545], ["Pr", 0.958, 0.6806, 0.1126], ["N", 0.8638, 0.8275, 0.2378], ["O", 0.6289, 0.4502, 0.9451], ["N", 0.8806, 0.1547, 0.5257], ["N", 0.3246, 0.0523, 0.2647], ["O", 0.2608, 0.31, 0.0551], ["N", 0.7494, 0.3521, 0.3022], ["O", 0.9188, 0.5383, 0.4045], ["Pr", 0.2503, 0.6263, 0.8561], ["O", 0.0395, 0.6913, 0.5548], ["La", 0.7877, 0.0495, 0.6725], ["Pr", 0.1634, 0.1693, 0.1739], ["Pr", 0.8121, 0.8562, 0.9073], ["Pr", 0.634, 0.0856, 0.9019], ["La", 0.9209, 0.551, 0.6475], ["La", 0.4401, 0.3585, 0.3557], ["N", 0.2753, 0.7424, 0.4148], ["N", 0.6871, 0.5938, 0.6564], ["O", 0.8101, 0.3835, 0.5941], ["Pr", 0.9383, 0.3695, 0.2843], ["O", 0.2061, 0.8071, 0.7712], ["Pr", 0.4483, 0.3698, 0.9899], ["Pr", 0.4737, 0.8722, 0.7943], ["O", 0.1064, 0.6631, 0.2448], ["O", 0.1823, 0.2067, 0.6587], ["O", 0.3794, 0.3305, 0.7852], ["O", 0.2865, 0.5684, 0.6817], ["O", 0.4481, 0.8253, 0.2461], ["O", 0.9353, 0.9813, 0.7966], ["Pr", 0.687, 0.4896, 0.1419], ["La", 0.1528, 0.8965, 0.9417], ["O", 0.1167, 0.9616, 0.5348], ["O", 0.5269, 0.1731, 0.0331], ["O", 0.5366, 0.8855, 0.9843], ["O", 0.414, 0.0619, 0.8329], ["O", 0.9726, 0.2473, 0.107], ["N", 0.3757, 0.0119, 0.5451], ["Pr", 0.4244, 0.0052, 0.0904], ["O", 0.5678, 0.6278, 0.1945], ["La", 0.4553, 0.7097, 0.0518], ["Pr", 0.2606, 0.3854, 0.6284], ["O", 0.0744, 0.4305, 0.5969], ["La", 0.727, 0.6039, 0.8588], ["La", 0.9881, 0.2691, 0.6555], ["Pr", 0.8951, 0.7355, 0.4034], ["O", 0.0981, 0.5659, 0.9898], ["Pr", 0.4535, 0.6626, 0.3682], ["O", 0.5974, 0.0073, 0.2078], ["O", 0.0551, 0.2746, 0.8474], ["O", 0.2947, 0.8345, 0.0599], ["Pr", 0.2353, 0.2009, 0.8689], ["N", 0.1467, 0.0793, 0.9904], ["Pr", 0.2195, 0.4967, 0.1367], ["N", 0.981, 0.8533, 0.0191], ["Pr", 0.946, 0.1306, 0.9338], ["O", 0.3073, 0.5052, 0.3173], ["O", 0.1001, 0.2412, 0.3459], ["O", 0.5351, 0.3622, 0.1705], ["O", 0.8889, 0.489, 0.1294], ["Pr", 0.1487, 0.5926, 0.4228], ["Pr", 0.7087, 0.5216, 0.4564], ["Pr", 0.6682, 0.8073, 0.2127], ["La", 0.7097, 0.3505, 0.7634], ["N", 0.349, 0.5482, 0.0189], ["La", 0.2848, 0.84, 0.5803], ["O", 0.4802, 0.7598, 0.6012], ["O", 0.5633, 0.1857, 0.3656], ["O", 0.0851, 0.9907, 0.2666], ["Pr", 0.6894, 0.7851, 0.6004], ["Pr", 0.2196, 0.123, 0.467], ["O", 0.4489, 0.685, 0.8456], ["Pr", 0.0109, 0.8432, 0.6736]]}, "structure_after_r2scan": {"lattice_angstrom": [[11.864, 0.382, -0.052], [0.382, 12.493, -0.22], [-0.052, -0.22, 11.869]], "sites_fractional": [["Pr", 0.9745, 0.4063, 0.9657], ["Pr", 0.4901, 0.0319, 0.3569], ["N", 0.8545, 0.4556, 0.8218], ["N", 0.6938, 0.6955, 0.4353], ["Pr", 0.9534, 0.9512, 0.148], ["O", 0.77, 0.7213, 0.0117], ["Pr", 0.7287, 0.2436, 0.4731], ["O", 0.871, 0.7193, 0.7435], ["La", 0.9574, 0.9955, 0.4265], ["Pr", 0.6356, 0.2189, 0.1851], ["O", 0.6291, 0.188, 0.6316], ["N", 0.7737, 0.1789, 0.8417], ["La", 0.2574, 0.8877, 0.2593], ["Pr", 0.4701, 0.6049, 0.6567], ["O", 0.354, 0.2672, 0.509], ["N", 0.6681, 0.9288, 0.7771], ["O", 0.8081, 0.0048, 0.0241], ["La", 0.4451, 0.1458, 0.6603], ["N", 0.4927, 0.5246, 0.4645], ["N", 0.8605, 0.8781, 0.5389], ["Pr", 0.9562, 0.6725, 0.1039], ["N", 0.8654, 0.8223, 0.234], ["O", 0.6208, 0.4501, 0.953], ["N", 0.8823, 0.1384, 0.5306], ["N", 0.3282, 0.0744, 0.2543], ["O", 0.2457, 0.3112, 0.0439], ["N", 0.745, 0.3551, 0.2998], ["O", 0.8951, 0.5245, 0.4277], ["Pr", 0.2359, 0.6314, 0.8632], ["O", 0.0394, 0.6728, 0.543], ["La", 0.7881, 0.0466, 0.6774], ["Pr", 0.1558, 0.1809, 0.1751], ["Pr", 0.8452, 0.848, 0.8924], ["Pr", 0.6484, 0.0676, 0.9326], ["La", 0.9243, 0.5399, 0.6406], ["La", 0.4307, 0.3723, 0.3624], ["N", 0.2954, 0.758, 0.4049], ["N", 0.6697, 0.5867, 0.6742], ["O", 0.8015, 0.3697, 0.5969], ["Pr", 0.9354, 0.3839, 0.287], ["O", 0.2053, 0.8025, 0.7528], ["Pr", 0.4407, 0.3719, 0.9828], ["Pr", 0.4821, 0.8722, 0.8073], ["O", 0.0825, 0.6248, 0.2507], ["O", 0.1868, 0.1986, 0.6604], ["O", 0.3791, 0.3, 0.7937], ["O", 0.2943, 0.5422, 0.7099], ["O", 0.4784, 0.8599, 0.2563], ["O", 0.9553, 0.9724, 0.7966], ["Pr", 0.6749, 0.4895, 0.15], ["La", 0.1661, 0.9062, 0.9244], ["O", 0.1176, 0.9595, 0.5315], ["O", 0.5111, 0.1881, 0.0174], ["O", 0.5448, 0.8812, 0.9966], ["O", 0.3832, 0.0387, 0.8427], ["O", 0.9688, 0.2583, 0.1025], ["N", 0.3795, 0.0222, 0.5265], ["Pr", 0.4197, 0.0248, 0.0738], ["O", 0.5837, 0.656, 0.1843], ["La", 0.4431, 0.7098, 0.0512], ["Pr", 0.2616, 0.3728, 0.6452], ["O", 0.0712, 0.4155, 0.6306], ["La", 0.7208, 0.5927, 0.8668], ["La", 0.9875, 0.2593, 0.6594], ["Pr", 0.8843, 0.7169, 0.3982], ["O", 0.0861, 0.555, 0.9795], ["Pr", 0.5, 0.7016, 0.3712], ["O", 0.6018, 0.0321, 0.1739], ["O", 0.042, 0.2556, 0.8491], ["O", 0.3039, 0.8557, 0.0639], ["Pr", 0.2312, 0.1918, 0.8731], ["N", 0.1442, 0.0773, 0.9984], ["Pr", 0.2079, 0.4893, 0.1306], ["N", 0.0158, 0.8293, 0.012], ["Pr", 0.9451, 0.1305, 0.9453], ["O", 0.2657, 0.4609, 0.3168], ["O", 0.0879, 0.2505, 0.3498], ["O", 0.5192, 0.375, 0.1718], ["O", 0.8741, 0.4953, 0.1254], ["Pr", 0.183, 0.6109, 0.4149], ["Pr", 0.6977, 0.5112, 0.4764], ["Pr", 0.6701, 0.8396, 0.16], ["La", 0.704, 0.34, 0.7726], ["N", 0.3416, 0.5547, 0.0225], ["La", 0.2961, 0.8642, 0.5732], ["O", 0.489, 0.7816, 0.6152], ["O", 0.5666, 0.2004, 0.3573], ["O", 0.0954, 0.0072, 0.2725], ["Pr", 0.7, 0.776, 0.6201], ["Pr", 0.2138, 0.1341, 0.4648], ["O", 0.4355, 0.6984, 0.8525], ["Pr", 0.0167, 0.8285, 0.6558]]}, "run_times": ["r²SCAN and HSE06 on the channel's crystal in our DFT code (4 atoms): 11 s on 16 vCPUs (Intel Xeon).", "melt, quench and vibrations of the glass with PET-MAD, 6 runs (92 atoms): 854 to 1,510 s each on 4 vCPUs (AMD EPYC, Intel Xeon).", "r²SCAN relaxation of the glass in our DFT code, 6 runs (92 atoms): 516 to 866 s each on 16 vCPUs (AMD EPYC, Intel Xeon).", "levels of the glass in our DFT code, once with HSE06 and twice with dielectric-dependent PBE0, 6 runs (92 atoms): 494 to 630 s each on 16 vCPUs (Intel Xeon).", "melt and quench of the insulator on the channel with PET-MAD, 10 runs (275 atoms): 688 to 1,567 s each on 16 vCPUs (AMD EPYC, Intel Xeon).", "r²SCAN relaxation of the stack in our DFT code, 10 runs (365 atoms): 787 to 1,278 s each on 16 vCPUs (AMD EPYC, Intel Xeon)."]}